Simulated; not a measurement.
{"film": "amorphous In–Zn oxide (In:Zn = 1:3)", "defect": "an oxygen vacancy", "method": "Plane-wave PAW DFT in VASP 6.6.1, with the potentials In_d, Ga_d_GW, Zn, O and H, at 450 eV, in a periodic amorphous cell of about 72 metal atoms, made self-consistent at the one k-point (¼, ¼, ¼). Each run begins with a rough one in PBEsol, which in a charged cell gives a BRMIX warning, as it starts from neutral atoms. Every run is a single point at a structure that r²SCAN relaxed in our DFT code, in a cell that a learned potential had quenched. A defect's structure is a minimum from a search about one site. It needn't be the lowest there, nor its charge the stable one. The cell has one defect for about 100 O, and a uniform background cancels any charge. Its O are matched to the perfect film's by the least movement, which also names any vacant site, and a distance from the defect is from the nearest of that site and its H. r²SCAN and LAK are meta-GGAs, and HSE06 is a screened hybrid. A shift is a core electron's binding energy, as XPS sees it, less its element's mean in the perfect cell. An initial-state shift has no hole, and is that of the depth of r²SCAN's 1s level, for the metals too. A shift with the hole comes from the cost in total energy of taking an electron from one atom's O 1s, In 3d, Ga 2p or Zn 2p shell and out of the cell, while the valence electrons relax, without spin, and the atoms and the other core electrons are held. That cost less the 1s level's depth is set against its mean over eight O, or two atoms of that metal, drawn at random from the perfect cell, and the difference is added to the initial-state shift. A defect's cell is aligned with the perfect one on the levels of the half of the atoms that lie furthest from the defect. The atoms described are any hydroxyl's O, the nearest metal to any H on metal and, where electrons are trapped, the nearby metal or pair of metals whose spheres gain most s electrons in r²SCAN. Beside an H, those must also match the metals that hold the electrons in our DFT code. If that leaves no O or no metal, the most changed one is added, which is that within 4 Å whose 1s level the defect moves most, up or down. In, Ga and Zn count as bonded to O within 2.65, 2.35 and 2.5 Å, and to H within 2.45, 2.2 and 2.25, and H to O within 1.3.", "film's_making": "The film is modelled by 7 cubic, periodic and stoichiometric cells of 153 atoms, with no surface and no hydrogen of their own. A learned potential cooled each from a melt, at 30 K/ps from 1,900 to 700 K, at no pressure. Most compositions were cooled more slowly, but those like this one then tend to crystallise. 3 more of this film's cells were dropped for beginning to crystallise. r²SCAN relaxed the cells to zero pressure, though a cube keeps a shear stress of about 1 GPa, and aged them: it put a vacancy (neutral, and +2) or a proton at each O, or a hydride beside each metal atom, relaxed, undid that and relaxed again, and kept any form that was over 0.04 eV lower with no O–O or metal–metal bond. A wider search can still find lower ones. A sputtered or ALD film isn't made so, and its structure may differ.", "known_errors": "An initial-state shift can have the wrong sign beside a defect: in our first 450 or so defects, r²SCAN's hole added 0.4 to 1.0 eV at a hydroxyl, and took 0.3 to 1.0 eV from a metal with trapped electrons, 0.2 ± 0.1 from a hydride's metal and 0.1 ± 0.2 from an O beside a vacancy. Beside a charged defect that was alone, with no free carriers, the shifts would be roughly 0.2 eV higher for each positive charge and lower for each negative one, which can be 100% of them, and that isn't added. The few drawn atoms leave the zero of the shifts with a hole unsure by about 0.04 eV, or 8% of a shift of 0.5 eV. In five defects' cells, a cutoff of 600 eV or four k-points moved r²SCAN's shifts by at most 0.01 eV, or 2% of their mean size. Between gases, such shifts were within about 5% of those of PySCF with all electrons, though each metal had only two or three gases. No larger cell was tried, and no second code has repeated a film.", "lab_check": "Against hydroxyls' measured O 1s shifts in eight crystalline hydroxides and oxyhydroxides, r²SCAN's were 14% (0.16 eV) off on average, mostly too small, which passes our bar of 25%. LAK's and HSE06's were 12% off. In amorphous InGaZnO₄, ZnGa₂O₄ and ZnAl₂O₄, seven separations of O 1s from a metal's line, less the same in that metal's own oxide, were 92% (0.23 eV) off in r²SCAN, which misses that bar, though the sources themselves scatter by 0.1 to 0.3 eV. The shifts of metal–metal bonds in GaSe and InSe had the right sign and were 33% too small, but are too few for a test. No shift at a vacancy or a hydride was checked.", "series": "XPS shifts: oxygen vacancies in amorphous In–Zn oxide (In:Zn = 1:3)", "cell": {"name": "cell 2, site 122", "atoms_with_no_defect": "In18 Zn54 O81", "side_Å": 12.27, "film's_density_g/cm³": 6.03}, "charge": "+2", "metals_about_the_vacant_site_in_the_perfect_film": "In2Zn2", "atoms_within_4_Å_of_the_defect_or_described_below,_by_their_numbers_in_this_cell,_xyz_in_Å": "the vacant site: 0.00 0.00 0.00; In 17: 0.50 -0.91 1.28; O 78: 0.84 -1.42 -0.78; O 95: -1.65 -0.79 1.69; Zn 66: 2.08 -0.39 -1.84; In 1: 0.06 2.72 0.69; O 144: -0.14 2.34 -1.58; O 99: 1.97 1.90 0.86; O 114: -1.96 2.04 0.62; O 103: -1.30 -0.37 -2.80; Zn 20: -0.12 -1.83 -2.59; Zn 25: -3.05 0.38 0.91; O 94: 1.01 0.11 3.05; Zn 62: -2.60 -1.13 -1.64; O 148: 2.67 -1.30 1.56; O 93: 0.06 -2.99 1.52; Zn 59: -0.25 1.26 -3.23; Zn 28: -2.14 2.39 -1.36; Zn 22: 0.45 -3.59 -0.32; Zn 64: -1.97 -2.77 1.31; Zn 24: 2.92 0.64 2.28; O 98: 3.63 0.43 -0.99; O 137: 1.55 0.61 -3.49; O 141: -2.88 -2.62 -0.42", "about_this_form": ["The film doesn't go back once this defect is undone, so its changes include a lasting rearrangement."], "atoms": [{"line": "O 1s of atom 99", "is": "the most changed O within 4 Å", "neighbours_(and_how_many_O_each_metal_has)": "In at 2.08 Å (5 O), Zn at 2.12 Å (5 O), Zn at 2.15 Å (4 O), In at 2.21 Å (5 O)", "from_the_defect_Å": 2.87, "in_the_perfect_film": "Zn at 2.04 Å (4 O), Zn at 2.04 Å (5 O), In at 2.11 Å (6 O), In at 2.21 Å (6 O)", "moved_from_there_Å": 0.12, "initial-state_shift_in_r²SCAN_eV": 0.42, "of_which_the_change_from_the_perfect_film_eV": 0.47, "shift_with_the_hole_eV": {"r²SCAN": 0.26, "LAK": 0.29, "HSE06": 0.3}}, {"line": "In 3d of atom 17", "is": "the most changed metal within 4 Å", "neighbours": "O at 2.11, 2.14, 2.15, 2.19 and 2.23 Å; nearest metal Zn at 3.05 Å", "from_the_defect_Å": 1.65, "in_the_perfect_film": "O at 2.07, 2.09, 2.12, 2.14 and 2.17 Å; nearest metal Zn at 3.05 Å", "moved_from_there_Å": 0.51, "initial-state_shift_in_r²SCAN_eV": 0.66, "of_which_the_change_from_the_perfect_film_eV": 0.58, "shift_with_the_hole_eV": {"r²SCAN": 0.57, "LAK": 0.58, "HSE06": 0.65}}], "other_atoms_within_4_Å": {"columns": "the atom (and its neighbours), its distance from the defect in Å, its initial-state shift in r²SCAN, and the change in that from the perfect film, in eV", "rows": ["O 78 (InZn3) 1.82 0.46 0.39", "O 95 (InZn3) 2.49 0.39 0.21", "Zn 66 (4 O, was 3 O) 2.80 0.40 -0.02", "In 1 (5 O, was 6 O) 2.81 0.26 0.16", "O 144 (In2Zn2, was In3Zn) 2.83 0.13 0.17", "O 114 (In2Zn2) 2.90 0.33 0.29", "O 103 (Zn4) 3.11 0.23 -0.09", "Zn 20 (4 O) 3.17 0.30 0.15", "Zn 25 (4 O) 3.21 0.02 0.15", "O 94 (InZn3, was InZn4) 3.22 0.30 0.18", "Zn 62 (4 O) 3.28 0.42 0.23", "O 148 (InZn4, was InZn3) 3.36 0.48 0.17", "O 93 (In2Zn2) 3.36 0.60 0.02", "Zn 59 (4 O) 3.47 -0.30 -0.23", "Zn 28 (4 O, was 5 O) 3.48 0.14 0.52", "Zn 22 (4 O) 3.63 0.70 0.27", "Zn 64 (4 O) 3.64 0.09 0.10", "Zn 24 (5 O) 3.76 0.50 0.26", "O 98 (InZn3) 3.79 0.26 0.19", "O 137 (Zn4) 3.86 0.08 0.34", "O 141 (InZn3) 3.91 0.26 0.23"]}, "initial-state_shifts_in_r²SCAN_of_the_cell's_80_O": {"mean_change_from_the_perfect_film_of_the_12_within_4_Å_eV": 0.21, "greatest_eV": {"here": 0.65, "at_the_same_sites_in_the_perfect_film": 0.61}, "number_over_+0.8_eV": {"here": 0, "at_the_same_sites_in_the_perfect_film": 0}}, "rough_addition_to_the_shifts_beside_the_defect_if_it_were_alone,_with_no_background_or_free_carriers,_as_a_point_charge_in_the_film's_calculated_static_permittivity_eV": 0.41, "mean_seconds_for_one_hole_on_16_vCPUs,_with_the_last_two_starting_from_r²SCAN's_orbitals": {"the start in PBEsol": 150, "r²SCAN": 270, "LAK": 412, "HSE06": 2088}, "run_times": ["r²SCAN ground state, with core levels and field gradients, in VASP, 2 runs (152 to 153 atoms): 330 to 638 s each on 16 vCPUs (AMD EPYC, Intel Xeon).", "single points with a core hole in r²SCAN, then LAK, then HSE06, in VASP, 2 runs (152 atoms): 2,568 to 3,272 s each on 16 vCPUs (AMD EPYC).", "LAK ground state, with core levels and field gradients, in VASP (152 atoms): 594 s on 16 vCPUs (AMD EPYC).", "HSE06 ground state, with core levels and field gradients, in VASP (152 atoms): 2,900 s on 16 vCPUs (AMD EPYC)."]}